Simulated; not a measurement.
{"formula": "PbTe", "space_group": "Fm-3m", "property": "sound speeds, the Debye temperature, and rough estimates of the thermal conductivity", "method": {"name": "Christoffel's equation for sound, starting from the crystal as relaxed in BEEF-vdW", "program": "VASP 6.6.1", "run_in": "BEEF-vdW", "by_quantity": ["Debye temperature, longitudinal speed of sound, transverse speed of sound: BEEF-vdW, from the elastic constants"], "in_general": "The elastic constants, from strained cells in the ground state's own method, give the speeds and the Debye temperature. Cahill's model gives the conductivity of a glass, and Slack's formula a rough one for the crystal, with no scattering calculated and the anharmonicity guessed from Poisson's ratio. In our test on 51 measured crystals, with r²SCAN's elastic constants, Slack's was typically off by a factor of 2.6, either way. The ground state's own program gives the stresses. Our own scripts fit the elastic constants to them, and apply the published formulas."}, "structure": {"cell": {"a": 6.64}, "sites": [["Pb", "4a", 0, 0, 0], ["Te", "4b", 0.5, 0.5, 0.5]], "relaxed_in": "BEEF-vdW", "starting_structure": "a measured one from the Crystallography Open Database"}, "values": {"longitudinal_sound_speed_of_a_polycrystal_in_km/s": 2.95, "shear_sound_speed_of_a_polycrystal_in_km/s": 1.72, "Debye_mean_of_the_sound_speeds_in_km/s": 1.83, "highest_sound_speed_in_any_direction_in_km/s": 3.57, "lowest_sound_speed_in_any_direction_in_km/s": 1.33, "acoustic_impedance_of_a_polycrystal_in_MRayl": 22.4, "Debye_temperature_from_the_elastic_constants_in_K": 164, "least_lattice_thermal_conductivity_at_300_K_by_Cahill's_model_in_W/(m_K)": 0.32, "lattice_thermal_conductivity_at_300_K_by_Slack's_formula_in_W/(m_K)": 7.7}, "notes_on_the_results": {"notes": ["Sound, from the elastic constants by VASP's BEEF-vdW: in a polycrystal 2.95 km/s lengthwise and 1.72 in shear, from a bulk modulus of 36.0 GPa, a shear modulus of 22.5 GPa and a density of 7.60 g/cm³. Its acoustic impedance is 22.4 MRayl.", "The three waves' speeds in km/s are 3.57, 1.33 and 1.33 along a. Over all directions they range from 1.33 to 3.57.", "Debye temperature: 164 K, from a mean speed of 1.83 km/s, which is over the single crystal's directions and weights the slowest waves most.", "Cahill's model gives 0.32 W/(m K) at 300 K for the conductivity that its lattice would have as a glass, which is roughly the least that it could have.", "Slack's formula gives 7.7 W/(m K) at 300 K, for 2 atoms in the primitive cell and a Grüneisen parameter of 1.46, which is only guessed from Poisson's ratio, 0.24. No scattering of phonons was calculated."]}, "run_times": {"this_calculation": ["The learned potential PET-OMat, finite-difference Hessian to precondition DFT's relaxation, 2 runs (2 atoms): 1 s each on 4 vCPUs (AMD EPYC).", "VASP, BEEF-vdW relaxation in a fixed cell for the elastic constants, 2 runs (2 atoms, 6×6×6 k-mesh, 1 step): 26 to 29 s each on 16 vCPUs.", "Together these used 15 vCPU-minutes."]}}